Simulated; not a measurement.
{"material": "amorphous TiO₂ on 4H-SiC", "family": "amorphous insulators on GaN and silicon carbide", "design": {"channel": "4H-SiC", "host": "Ti", "guest": null, "share": 0.3, "nitrogen": 0}, "what": "one cell of amorphous TiO₂", "formula": "Ti35O70", "method": "Quenched from the melt with the learned potential PET-MAD, which also gave the vibrations, and relaxed with its cell in r²SCAN (our DFT code). The gap with vibrations is from one snapshot, so its difference from the gap at rest is noisy. A gap is at Γ. It passes over one filled level for every 20 anions, and up to as many empty ones that are spread over fewer than ten atoms. The number of empty levels that are passed over is 0 in r²SCAN, 0 in HSE06, and in dielectric-dependent PBE0 0 at rest and 1 in the snapshot. So those four gaps may not all end on the same level. With no empty level passed over in each, and the same filled ones, the gaps would be 3.27, 4.44, 4.93 and 4.49 eV. Our DFT code is version 0.2.0, and VASP is version 6.6.1, in our patched build r10. PET-MAD gives forces in two ways, as the gradient of its energy and by a quicker direct prediction, which needn't agree with it. This cell was quenched with the gradient, and the glasses in the method's own check against measurements with the direct forces. The optical permittivity is from r²SCAN in VASP.", "check_against_measurements": {"summary": "Barriers for holes were compared with 18 photoemission values from three groups, mostly of simple oxides on GaN. A change of insulator within one group's values was 0.63 eV off, against 1.03 eV for predicting no change, but among the metal oxides alone it was hardly better than predicting no change. Barriers for electrons failed the same check (1.6 eV off, no better than no change), and oxynitrides, the interface's own dipole and the other properties are unchecked.", "properties": {"barrier for holes": {"bar": "missed, with an error in a change of 0.63 eV, where 0.5 was allowed and predicting no change gives 1.03", "least_change_taken_as_resolved": "0.65 eV"}}, "failed": {"barrier for electrons": "an error in a change of 1.63 eV, against a bar of 0.50 and 1.60 for predicting no change"}}, "known_limit": "Against 12 measured cases on GaN and SiC, ten of this method's conduction edges were within about 0.8 eV, as often high as low. MgO's was about 3 eV too low, and that of an oxide of Al and Ti 1.5 eV too high. So a change in the barrier for electrons between insulators was no better than predicting none.", "caveats": ["By our own rule, a cell is partly crystallised if its cations' strongest Bragg peak is over half a perfect crystal's. Glassy ones have 0.15 to 0.4 of it, and some lie between.", "The hybrid's gaps of these glasses can miss those of real films by about 2 eV either way. Silica's is 9.9 eV against a measured 8.9 (Afanas'ev and Stesmans, 2000), and MgO's barriers on GaN are 2.3 eV for holes and 0.1 for electrons, against a measured 1.2 and 2.8 (Supardan and colleagues, 2019)."], "quench_ps": 13.8, "partly_crystallised": false, "density_g_cm3": 3.219, "optical_permittivity_zz": 4.528, "gap_ev": {"r2scan": 3.267, "hse06": 4.442, "dielectric_dependent_pbe0": 4.928, "dielectric_dependent_pbe0_with_vibrations": 4.706}, "cations": {"Ti": {"anions_around": 5.286, "median_bond_angstrom": 1.906}}, "largest_force_left_ev_angstrom": 0.057, "structure_from_learned_potential": {"lattice_angstrom": [[11.49, 0.0, 0.0], [0.0, 11.49, 0.0], [0.0, 0.0, 11.49]], "sites_fractional": [["O", 0.2965, 0.3842, 0.2198], ["O", 0.5253, 0.8354, 0.1331], ["O", 0.7694, 0.1894, 0.3199], ["O", 0.5596, 0.7767, 0.7228], ["O", 0.0847, 0.7364, 0.5043], ["O", 0.8098, 0.7802, 0.823], ["Ti", 0.0549, 0.0702, 0.8691], ["Ti", 0.7287, 0.3474, 0.8225], ["Ti", 0.4147, 0.465, 0.6588], ["Ti", 0.4078, 0.7188, 0.1183], ["Ti", 0.103, 0.5274, 0.9383], ["Ti", 0.5367, 0.5104, 0.2327], ["Ti", 0.8457, 0.3245, 0.3491], ["O", 0.7352, 0.3866, 0.4455], ["O", 0.4379, 0.1254, 0.8517], ["O", 0.7879, 0.5656, 0.0942], ["Ti", 0.9224, 0.8414, 0.1967], ["O", 0.6576, 0.4579, 0.9189], ["O", 0.9386, 0.6442, 0.6888], ["Ti", 0.2999, 0.5059, 0.3479], ["O", 0.4708, 0.5295, 0.7931], ["O", 0.6405, 0.577, 0.3347], ["Ti", 0.186, 0.3228, 0.7663], ["Ti", 0.2106, 0.2439, 0.2141], ["O", 0.5187, 0.0343, 0.6351], ["O", 0.1939, 0.0132, 0.9712], ["O", 0.3228, 0.3418, 0.7064], ["O", 0.8312, 0.8092, 0.069], ["O", 0.8539, 0.9572, 0.281], ["O", 0.2253, 0.0786, 0.2271], ["Ti", 0.608, 0.4723, 0.4719], ["Ti", 0.5026, 0.7233, 0.5857], ["O", 0.859, 0.6501, 0.4507], ["Ti", 0.2371, 0.784, 0.4639], ["O", 0.3746, 0.8362, 0.5431], ["O", 0.5895, 0.9585, 0.911], ["O", 0.6385, 0.7107, 0.943], ["O", 0.0702, 0.2736, 0.1642], ["Ti", 0.9387, 0.7422, 0.5605], ["O", 0.8414, 0.3229, 0.1609], ["O", 0.6421, 0.0523, 0.1538], ["O", 0.0066, 0.9192, 0.8836], ["O", 0.2011, 0.5479, 0.0609], ["Ti", 0.9543, 0.2909, 0.0532], ["O", 0.0562, 0.9125, 0.1439], ["O", 0.284, 0.8162, 0.1372], ["O", 0.5727, 0.8106, 0.4617], ["Ti", 0.7068, 0.7189, 0.4132], ["O", 0.7333, 0.7584, 0.264], ["O", 0.2073, 0.9033, 0.3696], ["Ti", 0.5381, 0.9747, 0.0671], ["O", 0.4452, 0.4553, 0.0172], ["O", 0.6503, 0.216, 0.7772], ["Ti", 0.7157, 0.7033, 0.1027], ["O", 0.3689, 0.0594, 0.4438], ["O", 0.386, 0.5864, 0.2174], ["O", 0.9918, 0.4319, 0.9933], ["O", 0.0477, 0.6717, 0.8988], ["O", 0.2772, 0.66, 0.3845], ["O", 0.6082, 0.0221, 0.4028], ["Ti", 0.9897, 0.5797, 0.3568], ["O", 0.3947, 0.6082, 0.5892], ["O", 0.3912, 0.0309, 0.0636], ["O", 0.0955, 0.2961, 0.6214], ["O", 0.5658, 0.6217, 0.1167], ["O", 0.6309, 0.6186, 0.5443], ["Ti", 0.7371, 0.417, 0.0687], ["Ti", 0.2041, 0.9493, 0.1221], ["Ti", 0.963, 0.4866, 0.6697], ["Ti", 0.7217, 0.0471, 0.293], ["O", 0.223, 0.4037, 0.9074], ["O", 0.0821, 0.4664, 0.7696], ["Ti", 0.5199, 0.5756, 0.9332], ["Ti", 0.3157, 0.1259, 0.9509], ["O", 0.4035, 0.6832, 0.9679], ["Ti", 0.574, 0.0787, 0.7764], ["O", 0.9676, 0.2736, 0.4406], ["Ti", 0.1274, 0.371, 0.4681], ["O", 0.7153, 0.9741, 0.7366], ["O", 0.1325, 0.482, 0.3391], ["O", 0.8343, 0.4047, 0.7166], ["Ti", 0.3009, 0.4218, 0.0531], ["O", 0.0141, 0.4911, 0.5196], ["O", 0.7984, 0.8399, 0.5275], ["Ti", 0.8321, 0.9601, 0.6305], ["O", 0.5426, 0.4017, 0.601], ["O", 0.4687, 0.4515, 0.3753], ["O", 0.1928, 0.2371, 0.3773], ["O", 0.9647, 0.868, 0.6678], ["O", 0.1902, 0.1764, 0.8331], ["O", 0.9811, 0.1536, 0.9742], ["Ti", 0.6601, 0.8264, 0.8325], ["O", 0.986, 0.1071, 0.7268], ["O", 0.8056, 0.305, 0.9508], ["O", 0.9847, 0.7084, 0.2629], ["Ti", 0.4923, 0.9704, 0.4943], ["Ti", 0.9995, 0.1579, 0.5716], ["Ti", 0.2222, 0.0634, 0.3973], ["O", 0.8578, 0.0834, 0.5407], ["O", 0.11, 0.0667, 0.514], ["O", 0.2717, 0.4295, 0.4964], ["O", 0.2899, 0.2454, 0.0553], ["O", 0.9013, 0.4742, 0.2999], ["O", 0.6181, 0.3902, 0.1651], ["Ti", 0.964, 0.7833, 0.8212]]}, "structure_after_r2scan": {"lattice_angstrom": [[11.107, -0.056, -0.454], [-0.056, 11.619, 0.001], [-0.454, 0.001, 11.191]], "sites_fractional": [["O", 0.3205, 0.3941, 0.2218], ["O", 0.5223, 0.8039, 0.1239], ["O", 0.7677, 0.1872, 0.3083], ["O", 0.5672, 0.7965, 0.7071], ["O", 0.1013, 0.7824, 0.5176], ["O", 0.8106, 0.7631, 0.8257], ["Ti", 0.0481, 0.0767, 0.8787], ["Ti", 0.7092, 0.368, 0.7905], ["Ti", 0.4117, 0.4614, 0.6365], ["Ti", 0.3749, 0.6907, 0.1018], ["Ti", 0.1047, 0.5395, 0.9486], ["Ti", 0.5364, 0.5004, 0.2412], ["Ti", 0.8449, 0.3243, 0.3318], ["O", 0.7483, 0.3781, 0.445], ["O", 0.446, 0.1296, 0.8729], ["O", 0.7606, 0.5728, 0.0943], ["Ti", 0.9014, 0.835, 0.2033], ["O", 0.6336, 0.4674, 0.891], ["O", 0.9608, 0.6589, 0.6942], ["Ti", 0.3088, 0.5089, 0.3612], ["O", 0.4571, 0.5881, 0.733], ["O", 0.6505, 0.5695, 0.3406], ["Ti", 0.1805, 0.3226, 0.7769], ["Ti", 0.223, 0.2527, 0.2197], ["O", 0.5006, 0.0269, 0.6585], ["O", 0.1837, 0.0164, 0.9871], ["O", 0.3212, 0.3711, 0.7359], ["O", 0.7898, 0.8177, 0.0696], ["O", 0.8711, 0.95, 0.3045], ["O", 0.2183, 0.0875, 0.2222], ["Ti", 0.6259, 0.4653, 0.4831], ["Ti", 0.5094, 0.7017, 0.5813], ["O", 0.88, 0.6486, 0.4606], ["Ti", 0.2333, 0.7847, 0.436], ["O", 0.374, 0.8135, 0.5306], ["O", 0.6015, 0.9595, 0.9227], ["O", 0.6165, 0.7108, 0.9308], ["O", 0.078, 0.2848, 0.1589], ["Ti", 0.953, 0.7601, 0.5657], ["O", 0.8347, 0.3296, 0.1466], ["O", 0.6434, 0.0111, 0.1997], ["O", 0.9767, 0.9362, 0.9023], ["O", 0.24, 0.5586, 0.0619], ["Ti", 0.9522, 0.3192, 0.0436], ["O", 0.0362, 0.9016, 0.1387], ["O", 0.2734, 0.805, 0.1301], ["O", 0.5747, 0.7959, 0.4618], ["Ti", 0.7173, 0.7164, 0.426], ["O", 0.736, 0.7557, 0.2714], ["O", 0.2069, 0.9046, 0.3324], ["Ti", 0.5461, 0.9526, 0.0813], ["O", 0.4188, 0.4528, 0.9496], ["O", 0.6536, 0.2189, 0.7731], ["Ti", 0.6772, 0.709, 0.1072], ["O", 0.3811, 0.0409, 0.4401], ["O", 0.3983, 0.6019, 0.2582], ["O", 0.9879, 0.4749, 0.0227], ["O", 0.0656, 0.6882, 0.916], ["O", 0.2099, 0.6411, 0.3755], ["O", 0.6278, 0.0147, 0.4509], ["Ti", 0.0072, 0.5789, 0.3575], ["O", 0.4142, 0.5794, 0.5111], ["O", 0.3996, 0.015, 0.0778], ["O", 0.0998, 0.2834, 0.6258], ["O", 0.5294, 0.5966, 0.0943], ["O", 0.6543, 0.6161, 0.5572], ["Ti", 0.7173, 0.4305, 0.0488], ["Ti", 0.189, 0.938, 0.1413], ["Ti", 0.9595, 0.5059, 0.6611], ["Ti", 0.7415, 0.0398, 0.3383], ["O", 0.1811, 0.3799, 0.9397], ["O", 0.0742, 0.4695, 0.7777], ["Ti", 0.4949, 0.5907, 0.9017], ["Ti", 0.3215, 0.1175, 0.9671], ["O", 0.3757, 0.6868, 0.9387], ["Ti", 0.5768, 0.0824, 0.7932], ["O", 0.9778, 0.2669, 0.4262], ["Ti", 0.1307, 0.3609, 0.4665], ["O", 0.7265, 0.9815, 0.7429], ["O", 0.1389, 0.4504, 0.3323], ["O", 0.8205, 0.4296, 0.6919], ["Ti", 0.3118, 0.4101, 0.0451], ["O", 0.0385, 0.4909, 0.5225], ["O", 0.8065, 0.8418, 0.5306], ["Ti", 0.843, 0.9756, 0.6413], ["O", 0.5619, 0.4043, 0.6278], ["O", 0.4943, 0.4206, 0.3795], ["O", 0.2139, 0.2305, 0.3847], ["O", 0.9749, 0.8762, 0.6869], ["O", 0.1933, 0.1727, 0.8365], ["O", 0.9769, 0.1824, 0.9574], ["Ti", 0.6665, 0.8318, 0.8355], ["O", 0.9725, 0.0933, 0.713], ["O", 0.809, 0.3442, 0.9261], ["O", 0.9818, 0.7063, 0.2635], ["Ti", 0.5007, 0.9538, 0.5148], ["Ti", 0.0046, 0.1502, 0.559], ["Ti", 0.2278, 0.0622, 0.3916], ["O", 0.8558, 0.0763, 0.5147], ["O", 0.1155, 0.0584, 0.5068], ["O", 0.287, 0.4127, 0.5084], ["O", 0.3132, 0.239, 0.0701], ["O", 0.9058, 0.4768, 0.3006], ["O", 0.6034, 0.3891, 0.1479], ["Ti", 0.967, 0.7943, 0.8366]]}, "run_times": ["r²SCAN and HSE06 on the channel's crystal in our DFT code (8 atoms): 8 s on 16 vCPUs (Intel Xeon).", "melt and quench of the insulator on the channel with PET-MAD, 10 runs (276 atoms): 699 to 2,722 s each on 16 vCPUs (AMD EPYC, Intel Xeon).", "r²SCAN relaxation of the stack in our DFT code, 10 runs (372 atoms): 175 to 403 s each on 16 vCPUs (AMD EPYC, Intel Xeon).", "melt, quench and vibrations of the glass with PET-MAD, on its energy's gradient, 6 runs (105 atoms): 2,261 to 3,244 s each on 4 vCPUs (Intel Xeon).", "r²SCAN relaxation of the glass in our DFT code, 6 runs (105 atoms): 160 to 539 s each on 16 vCPUs (AMD EPYC).", "levels of the glass in our DFT code, once with HSE06 and twice with dielectric-dependent PBE0, 6 runs (105 atoms): 272 to 1,364 s each on 16 vCPUs (AMD EPYC, Intel Xeon)."]}